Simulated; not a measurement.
{"formula": "Mg2SiSe4", "space_group": "Pnma", "property": "dielectric response", "method": {"name": "r²SCAN perturbation theory, at 0 K", "program": "dft", "known_error": "In our tests against measurements, in r²SCAN, electronic permittivities of main-group and closed-shell compounds were typically 4% too high (65 crystals), and static ones under 20 were 4% off (85, mostly measured at room temperature)."}, "notes": ["The indices and the reflectance, at normal incidence, hold well below the gap and above the vibrations, and the polarisability is by Clausius and Mossotti's relation. A single permittivity is a mean over directions, and the single index and the reflectance follow from the mean electronic permittivity. The principal indices are listed lowest first, and the birefringence is their spread.", "Tensors have x along a and y in the plane of a and b, and a Born tensor is that of the atom at its site's listed position, with a row for each direction of the field. An element's sites are numbered in the structure's order.", "The listed frequencies are harmonic, at Γ and transverse, with each degenerate set given once. Stability away from Γ wasn't calculated.", "The remaining notes are on the crystal's structure and ground state.", "The gap in r²SCAN is typically 20 to 30% too narrow, by our tests."], "caution": "Some of these results are doubtful; see the notes after them.", "structure": {"cell": {"a": 13.405, "b": 7.831, "c": 6.254}, "sites": [["Mg", "4a", 0, 0, 0], ["Mg", "4c", 0.2318, 0.25, 0.4939], ["Si", "4c", 0.4111, 0.25, 0.9045], ["Se", "4c", 0.0677, 0.25, 0.7431], ["Se", "4c", 0.4076, 0.25, 0.2646], ["Se", "8d", 0.1673, 0.5212, 0.2491]], "relaxed_in": "r²SCAN", "starting_structure": "a calculated one from the Materials Project"}, "values": {"static_permittivity": 10.1, "electronic_permittivity": 5.48, "ionic_permittivity": 4.61, "refractive_index": 2.34, "principal_refractive_indices": [2.298, 2.301, 2.422], "birefringence": 0.124, "reflectance_below_the_gap": 0.161, "electronic_polarisability_Å3_per_formula_unit": 23.5, "static_permittivity_tensor": [[9.44, 0, 0], [0, 10.1, 0], [0, 0, 10.7]], "electronic_permittivity_tensor": [[5.3, 0, 0], [0, 5.28, 0], [0, 0, 5.87]], "born_charges_e": [{"site": "Mg1", "mean": 2.23, "tensor": [[1.81, -0.62, 0.18], [-0.46, 2.28, -0.27], [-0.11, 0.1, 2.6]]}, {"site": "Mg2", "mean": 2.54, "tensor": [[2.83, 0, 0.11], [0, 2.46, 0], [-0.11, 0, 2.31]]}, {"site": "Si", "mean": 2.5, "tensor": [[2.06, 0, -0.03], [0, 2.27, 0], [0.02, 0, 3.18]]}, {"site": "Se1", "mean": -1.76, "tensor": [[-2.23, 0, -0.03], [0, -1.31, 0], [0.1, 0, -1.75]]}, {"site": "Se2", "mean": -1.86, "tensor": [[-1.38, 0, -0.04], [0, -1.33, 0], [-0.03, 0, -2.87]]}, {"site": "Se3", "mean": -1.82, "tensor": [[-1.54, 0.27, 0.03], [0.39, -2.19, -0.01], [0, 0.09, -1.73]]}], "infrared_active_frequencies_cm-1": [54, 69, 82, 88, 93, 103, 113, 119, 122, 126, 135, 146, 162, 168, 188, 193, 200, 203, 212, 213, 217, 217, 229, 232, 245, 250, 250, 255, 286, 298, 391, 420, 435, 447, 465], "permittivity_that_each_adds": [0.04, 0.08, 0.02, 0.03, 0.0, 0.23, 0.01, 0.0, 0.1, 0.0, 0.02, 0.0, 0.04, 0.01, 0.14, 0.02, 0.53, 0.7, 0.0, 0.02, 0.03, 0.55, 0.37, 0.02, 0.13, 0.61, 0.0, 0.4, 0.05, 0.0, 0.18, 0.11, 0.04, 0.14, 0.0], "other_optical_frequencies_cm-1": [45, 62, 68, 68, 84, 84, 87, 91, 96, 98, 101, 107, 109, 111, 114, 119, 119, 125, 125, 134, 134, 143, 145, 153, 161, 171, 190, 194, 195, 200, 201, 212, 215, 219, 224, 225, 234, 256, 279, 391, 394, 398, 404, 415, 437, 445], "highest_polar_longitudinal_frequency_cm-1": 471}, "ground_state": {"method": "r²SCAN", "program": "dft", "energy_above_hull_meV_per_atom": 0, "magnetic_order": "none"}, "notes_on_the_results": {"notes": ["The k-mesh may be coarse for the vibrations. It wasn't refined further, since a small error in their forces would change the static permittivity by under 4%.", "Of the 4.61 that the ions add to the mean permittivity, 0.70 comes from the vibration at 203 cm⁻¹ (kinetic energy 56% Mg and 43% Se), 0.61 from that at 250 cm⁻¹ (54% Mg and 44% Se) and 0.55 from that at 217 cm⁻¹ (61% Mg and 38% Se). The lowest vibration that adds 0.1 or more is at 103 cm⁻¹ (66% Se and 33% Mg), and adds 0.23. The polar vibrations' mean frequency, weighted by what each adds and taken over inverse squares, is 187 cm⁻¹. That leaves out those under 69 cm⁻¹, which together add only 0.04.", "The lowest optical vibration's kinetic energy is 84% Se and 10% Mg, and the highest one's 83% Si and 11% Se.", "The structure's symmetry forbids piezoelectricity."]}, "run_times": {"this_property": ["r²SCAN DFPT Γ-point phonons, permittivity and Born charges with their ground state (28 atoms, 24 k-points, further k-points of its own for the field's response): 3.7 min on 16 vCPUs (AMD EPYC)."]}}